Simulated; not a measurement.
{"formula": "Ba2Mg3Si4", "space_group": "C2/m", "property": "Raman spectrum", "method": {"name": "harmonic modes at Γ, from force constants by perturbation theory in r²SCAN", "program": "The DFT code, with our own scripts for the modes and their symmetries", "known_error": "In our tests on 8 metals, half of 23 measured Raman lines were met within 2.1%, but three were 13 to 15% off."}, "notes": ["Only a few kinds of bond are examined in naming a mode's motion, so it may also stretch others.", "The lines' areas aren't calculated.", "The k-points can move a metal's low modes far: in our tests a denser mesh raised one by half in one metal, and made a large imaginary one real in another."], "caution": "Some of these results are doubtful; see the notes after them.", "structure": {"cell": {"a": 12.092, "b": 4.627, "c": 15.677, "beta": 94.86}, "sites": [["Ba", "4i", 0.0595, 0, 0.3654], ["Ba", "4i", 0.1585, 0, 0.0898], ["Mg", "4i", 0.1042, 0, 0.8448], ["Mg", "4i", 0.2192, 0, 0.5688], ["Mg", "4i", 0.3388, 0, 0.2948], ["Si", "4i", 0.2787, 0, 0.7455], ["Si", "4i", 0.401, 0, 0.4702], ["Si", "4i", 0.4407, 0, 0.0576], ["Si", "4i", 0.4754, 0, 0.7954]], "relaxed_in": "r²SCAN", "starting_structure": "a calculated one from the Materials Project"}, "values": {"lines_allowed_by_symmetry": 27, "strongest_line_cm-1": null, "strongest_line_percent_of_area": null, "strongest_line_efficiency_1e-9_per_cm_per_sr": null, "total_efficiency_1e-9_per_cm_per_sr": null, "lines": [{"frequency_cm-1": 59, "symmetry": "Ag", "kinetic_energy_and_motion": "Ba 76%"}, {"frequency_cm-1": 65, "symmetry": "Bg", "kinetic_energy_and_motion": "Ba 73%, Si 18%"}, {"frequency_cm-1": 83, "symmetry": "Ag", "kinetic_energy_and_motion": "Ba 90%"}, {"frequency_cm-1": 88, "symmetry": "Bg", "kinetic_energy_and_motion": "Ba 96%"}, {"frequency_cm-1": 90, "symmetry": "Ag", "kinetic_energy_and_motion": "Ba 95%"}, {"frequency_cm-1": 95, "symmetry": "Ag", "kinetic_energy_and_motion": "Ba 96%"}, {"frequency_cm-1": 123, "symmetry": "Bg", "kinetic_energy_and_motion": "Si 73%, Mg 23%"}, {"frequency_cm-1": 128, "symmetry": "Bg", "kinetic_energy_and_motion": "Si 48%, Ba 26%, Mg 26%"}, {"frequency_cm-1": 136, "symmetry": "Ag", "kinetic_energy_and_motion": "Si 53%, Ba 27%, Mg 20%"}, {"frequency_cm-1": 149, "symmetry": "Bg", "kinetic_energy_and_motion": "Si 69%, Mg 31%"}, {"frequency_cm-1": 153, "symmetry": "Ag", "kinetic_energy_and_motion": "Mg 60%, Si 38%"}, {"frequency_cm-1": 156, "symmetry": "Bg", "kinetic_energy_and_motion": "Si 74%, Mg 26%"}, {"frequency_cm-1": 174, "symmetry": "Ag", "kinetic_energy_and_motion": "Si 63%, Mg 37%"}, {"frequency_cm-1": 197, "symmetry": "Ag", "kinetic_energy_and_motion": "Mg 78%, Si 18%"}, {"frequency_cm-1": 213, "symmetry": "Ag", "kinetic_energy_and_motion": "Mg 73%, Si 26%"}, {"frequency_cm-1": 216, "symmetry": "Ag", "kinetic_energy_and_motion": "Mg 72%, Si 25%"}, {"frequency_cm-1": 238, "symmetry": "Ag", "kinetic_energy_and_motion": "Mg 65%, Si 32%"}, {"frequency_cm-1": 257, "symmetry": "Ag", "kinetic_energy_and_motion": "Si 58%, Mg 41%; stretches Mg–Si"}, {"frequency_cm-1": 263, "symmetry": "Bg", "kinetic_energy_and_motion": "Mg 53%, Si 47%; stretches Mg–Si"}, {"frequency_cm-1": 273, "symmetry": "Ag", "kinetic_energy_and_motion": "Mg 55%, Si 44%; stretches Mg–Si"}, {"frequency_cm-1": 278, "symmetry": "Bg", "kinetic_energy_and_motion": "Mg 61%, Si 39%; stretches Mg–Si"}, {"frequency_cm-1": 286, "symmetry": "Bg", "kinetic_energy_and_motion": "Mg 69%, Si 31%; stretches Mg–Si"}, {"frequency_cm-1": 290, "symmetry": "Ag", "kinetic_energy_and_motion": "Si 54%, Mg 46%; stretches Mg–Si"}, {"frequency_cm-1": 307, "symmetry": "Ag", "kinetic_energy_and_motion": "Si 78%, Mg 21%; stretches Si–Si symmetrically"}, {"frequency_cm-1": 331, "symmetry": "Ag", "kinetic_energy_and_motion": "Si 94%; stretches Si–Si"}, {"frequency_cm-1": 360, "symmetry": "Ag", "kinetic_energy_and_motion": "Si 97%; stretches Si–Si"}, {"frequency_cm-1": 396, "symmetry": "Ag", "kinetic_energy_and_motion": "Si 99%; stretches Si–Si antisymmetrically"}], "optical_modes_by_where_symmetry_allows_them": {"Raman": "18Ag + 9Bg", "infrared": "8Au + 16Bu"}}, "ground_state": {"method": "r²SCAN", "program": "dft", "energy_above_hull_meV_per_atom": 0, "magnetic_order": "none"}, "notes_on_the_results": {"notes": ["In r²SCAN the crystal has no gap, so any laser would be in resonance.", "A separate calculation of its harmonic spectrum, by frozen waves, found no imaginary mode at its own wavevectors."]}, "run_times": {"this_property": ["r²SCAN DFPT Γ-point phonons with their ground state (18 atoms, 240 k-points): 32 min on 16 vCPUs (AMD EPYC)."]}}